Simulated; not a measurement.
{"formula": "Ta2RhGa3", "space_group": "P6_3/mmc", "property": "optical response and colour of a metal", "method": {"name": "r²SCAN", "program": "dft", "known_error": "In our tests on 21 metals, its reflectance near 633 nm missed the measured one by 4 percentage points in the median, but by 19 to 28 in copper, TiN and AuAl₂, and in an earlier test by 38 in VN."}, "notes": ["The spectrum is that of independent particles, without local fields or spin–orbit coupling. The free electrons' damping isn't calculated, but taken as 0.1 eV. The transitions between bands are smeared by 0.1 eV, and their lifetimes, which would smooth peaks and dips, are left out.", "A reflectance is a flat surface's at normal incidence, and the colour is that of its mirror reflection in daylight. They and ε are means over polarisations. The film is free-standing and has that mean ε, and the sunlight is AM1.5G. The sphere is far smaller than the wavelength, and a value for a range is a mean over photon energy. The dip is the lowest clear local minimum from 390 to 750 nm, and its place is only rough.", "The lowest plasmon is taken as the first energy at which ε₁ rises through zero with an ε₂ under 2, or under 5 if that zero is sharp. The strongest peak of energy loss can lie far higher. Over 8 eV ε₁ often grazes zero, so the plasmon can be many eV wide, and another zero could have counted. Its energy hasn't been tested against measurement."], "values": {"unscreened_plasma_energy_of_free_electrons_eV": 3.22, "least_unscreened_plasma_energy_over_polarisations_eV": 2.89, "polarisation_of_plasmon_and_onset": "along c", "lowest_plasmon_eV": 19.2, "interband_onset_eV": null, "reflectance_percent": {"450 nm": 51, "550 nm": 46, "633 nm": 52, "650 nm": 53}, "permittivity_at_633_nm": {"ε1": 1.8, "ε2": 18}, "dip_in_reflectance": {"wavelength_nm": 540, "reflectance_percent": 46}, "interband_ε2": {"0.5 eV": 46, "0.75 eV": 37, "1 eV": 33, "1.25 eV": 34, "1.5 eV": 27, "2 eV": 18, "3 eV": 17, "5 eV": 13}, "colour_CIELAB": {"L*": 74, "a*": 5, "b*": -3, "C*": 6}, "sunlight_absorbed_by_an_opaque_piece_percent": 45, "daylight_through_a_10_nm_film_percent": 26, "width_of_hyperbolic_range_eV": 0.0, "absorption_of_a_small_sphere_in_water_um2_per_um3": {"400 to 700 nm": 13, "700 to 1350 nm": 4.8}, "mean_interband_ε2_from_800_to_2500_nm": 34}, "structure": {"cell": {"a": 5.119, "c": 7.969}, "sites": [["Ta", "4f", "1/3", "2/3", 0.0703], ["Rh", "2a", 0, 0, 0], ["Ga", "6h", 0.8285, 0.657, 0.25]], "relaxed_in": "r²SCAN", "starting_structure": "a calculated one from the Alexandria database"}, "ground_state": {"method": "r²SCAN", "program": "dft", "energy_above_hull_meV_per_atom": 44, "magnetic_order": "none"}, "notes_on_the_results": {"notes": ["The free electrons' plasma energy is 3.22 eV (2.9 across c and 3.8 along c). The plasmon is given for light polarised along c, where the crystal conducts best. That polarisation's ε₁ first rises through zero at 1.00 eV, but with an ε₂ of 31 that is too damped to count as a plasmon. The lowest zero that is sharp, or has little loss, is the plasmon at 19.20 eV.", "For light polarised along c, the ε₂ of the transitions between bands is already over 1 at 0.3 eV, the lowest energy that is looked at, so no onset is given. A clear window, in which it stays under 1 just above the plasmon, is looked for only where the plasmon lies under 5 eV.", "At 633 nm, by axis, ε is −1.3 + 19i across c and 8.0 + 18i along c. Depending on the polarisation, it reflects 54% across c and 47% along c, a contrast of 7 points.", "The absorption of a small sphere of it in water has no strong, clear peak between 0.5 and 5 eV, but rises to 34 μm² per μm³ by 5 eV. The sphere's plasmon needs ε₁ near −3.5 and a small ε₂.", "From 1.26 eV to 1.71 eV, ε₁ is negative for one polarisation and positive for another, and that is the widest of several such stretches. But to count as hyperbolic it has to be larger in size than ε₂ in both, and no such range is 0.05 eV wide. Within that stretch it comes nearest at 1.38 eV, where ε is 5.4 + 31i across c and −5.7 + 32i along c."]}, "run_times": {"this_property": ["r²SCAN single point with independent-particle optics (12 atoms, 486 k-points, 170 bands, k·p interpolation between the k-points): 2.1 min on 4 vCPUs (AMD EPYC)."]}}